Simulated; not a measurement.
{"formula": "Hf2B3", "space_group": "Cmcm", "property": "orbital make-up of the electronic states", "method": {"name": "r²SCAN, with Löwdin's projections of the states", "program": "our DFT code", "known_error": "In our tests on 61 crystals, our DFT code and VASP agreed within 0.05 eV on a centre and 1 point on a share nine times in ten, but another choice of orbitals often changes a share by 10 to 60% of itself, and typically moves a centre by 0.1 eV, or by 0.3 for an early metal's d and 0.7 for a metal's p."}, "notes": ["Our DFT code projects the states on free atoms' orbitals, made orthogonal by Löwdin's method, and our own script averages over energy, so counts and shares are approximate.", "A shell's centre is the mean energy of the middle 80% of its filled states, over all its element's atoms, and its marks are the means around their 10% and 90% points. Its count includes its share of the bonds, so a formally empty shell has one too.", "Energies are from the Fermi level, and states are counted down to −17 eV. A shell may have gaps between its marks, so its centre is a mean and needn't be a level. Weight in a distant band can pull a mark far out, and the centre too.", "Densities of states are of both spins, and are converged to about 5%, except beside narrow peaks and in dips. Those at the Fermi level are averaged over about 0.1 eV, so beside a steep edge they take in its tail.", "The rest of the states lies in shells that aren't named, such as most elements' outer s, or in no orbital, as between the atoms. Most metals' empty p shells aren't projected on, so their neighbours' counts and shares take in part of that weight.", "These states are calculated without spin–orbit coupling, which would split Hf 5d."], "structure": {"cell": {"a": 3.479, "b": 20.104, "c": 3.168}, "sites": [["Hf", "4c", 0, 0.0678, 0.25], ["Hf", "4c", 0, 0.7976, 0.25], ["B", "4c", 0, 0.3868, 0.25], ["B", "4c", 0, 0.4774, 0.25], ["B", "4c", 0, 0.6601, 0.25]], "relaxed_in": "r²SCAN", "starting_structure": "a calculated one, made by putting other elements into a structure from the Materials Project or the Crystallography Open Database and relaxing it with the learned potential PET-OMat"}, "values": {"filled_shells": {"Hf 5d": {"electrons_per_atom": 3.0, "centre_eV": -2.94, "lower_mark_eV": -8.4, "upper_mark_eV": -0.4}, "B 2p": {"electrons_per_atom": 2.5, "centre_eV": -4.29, "lower_mark_eV": -8.9, "upper_mark_eV": -1.7}}, "states_at_the_fermi_level_per_eV_per_atom": 0.23, "mean_states_per_eV_per_atom_in_ranges_from_the_fermi_level": {"−1.5 to 0 eV": 0.31, "−0.3 to 0 eV": 0.38, "0 to 0.3 eV": 0.2, "0 to 1.5 eV": 0.15}, "shares_at_the_fermi_level_percent": {"Hf 5d": 77, "B 2p": 19, "the rest": 5}, "states_at_the_fermi_level_per_eV_per_atom_of_its_element": {"Hf 5d": 0.45, "B 2p": 0.072}}, "ground_state": {"method": "r²SCAN", "program": "our DFT code", "energy_above_hull_meV_per_atom": 7, "magnetic_order": "none"}, "notes_on_the_results": {"notes": ["Within 1.5 eV of the Fermi level the density of states, per eV and atom and averaged over about 0.1 eV, is highest (0.54) at −0.30 eV. It stays above half of that from −0.62 to −0.08 eV. Within 1.5 eV of the Fermi level it is lowest (0.11) at +0.95 eV."]}, "run_times": {"this_property": ["Our DFT code, r²SCAN single point with density of states (10 atoms, 1,100 k-points, 7,581-point k-mesh for the density of states): 40 s on 16 vCPUs (AMD EPYC)."]}}